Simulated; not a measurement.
{"formula": "BiCuO(AsO4)", "space_group": "P-1", "property": "effective masses", "method": {"name": "r²SCAN without spin–orbit coupling or phonons, as the bare bands' conductivity masses, averaged over each edge's carriers at 300 K", "program": "The DFT code and BoltzTraP2 26.3.1"}, "notes": ["A carrier's mass is the harmonic mean over directions.", "The distance to the next band is the least at one k-point, among the states within 0.1 eV of the edge.", "Spin–orbit coupling on its heavy atoms can change the masses markedly.", "The moments are held in their order, which a real crystal may have lost at 300 K. Another order, even of nearly the same energy, can halve or double a heavy mass.", "The remaining notes are on the crystal's structure and ground state.", "r²SCAN binds monovalent Cu in oxides too weakly against divalent Cu and the metal, by about 0.1 eV for each Cu atom in our test against measurement. So it makes Cu₂O unstable against CuO and Cu, though the real one is stable.", "r²SCAN can choose the wrong magnetic order, or give one to a crystal that really has none."], "caution": "Some of these results are doubtful; see the notes after them.", "values": {"electron_mass_mₑ": 8.1, "electron_masses_by_direction_mₑ": {"at 8° from a": 3.9, "at 16° from the normal to the ab plane": 16, "at 20° from [01−1]": 21}, "electron_density_of_states_mass_mₑ": 7.8, "effective_density_of_conduction_states_at_300_K_per_cm3": 5.5e+20, "distance_to_the_next_conduction_band_of_its_spin_eV": 0.01, "hole_mass_mₑ": 16, "hole_masses_by_direction_mₑ": {"at 17° from b": 12, "at 6° from [10−1]": 16, "at 20° from [111]": 25}, "hole_density_of_states_mass_mₑ": 10, "effective_density_of_valence_states_at_300_K_per_cm3": 8.4e+20, "distance_to_the_next_valence_band_of_its_spin_eV": 0.05}, "structure": {"cell": {"a": 5.139, "b": 6.821, "c": 7.382, "alpha": 112.71, "beta": 98.39, "gamma": 105.97}, "sites": [["Bi", "2i", 0.0977, 0.027, 0.2592], ["Cu", "2i", 0.3317, 0.7448, 0.8778], ["As", "2i", 0.3486, 0.6064, 0.3064], ["O", "2i", 0.079, 0.37, 0.2671], ["O", "2i", 0.2339, 0.7222, 0.1607], ["O", "2i", 0.2767, 0.0422, 0.0193], ["O", "2i", 0.3655, 0.4489, 0.7489], ["O", "2i", 0.442, 0.7931, 0.5589]], "relaxed_in": "r²SCAN", "starting_structure": "a calculated one from the Open Quantum Materials Database"}, "ground_state": {"method": "r²SCAN", "program": "dft", "energy_above_hull_meV_per_atom": 35, "magnetic_order": "antiferromagnetic"}, "notes_on_the_results": {"notes": ["The gap of these bands, 1.48 eV, is well under HSE06's, 3.87, but HSE06 can overstate the gaps of such compounds, so either may be the nearer.", "The magnetic cell is twice as large as the crystal's primitive cell. That folds the bands, so the next band can be the same one, brought from another wavevector.", "The remaining notes are on the crystal's structure and ground state.", "Without a U, the gap in r²SCAN of a compound with moments on an open d shell can be several times too narrow."], "on_the_method": {"known_error": "We have no test on magnets or on bands as narrow as its electrons' and holes', whose masses depend strongly on the functional, and whose real carriers often hop as small polarons."}}, "run_times": {"this_property": ["r²SCAN single point with band energies, 5 runs (32 atoms, 120 k-points, spin-polarised): from 40 s (bands at 2 k-points) to 3.0 min (bands at 320 k-points) on 16 vCPUs (AMD EPYC), summing to 9.0 min.", "BoltzTraP2, band interpolation and Boltzmann transport (32 atoms, 14 bands, 273 irreducible k-points): 5 s on 4 vCPUs (Intel Xeon).", "Together these used 2.4 vCPU-hours."]}}